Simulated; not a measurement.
{"formula": "Na2LiIBr6", "space_group": "P1", "property": "band gap", "method": {"name": "HSE06, without phonons or spin–orbit coupling, but for the values that name the coupling", "program": "dft", "known_error": "In our tests on 150 semiconductors to which it gave 1 to 4 eV, HSE06 missed the measured gap by 0.3 eV on average, and was up to about 1 eV too narrow in ionic ones."}, "notes": ["The change that spin–orbit coupling makes to the gap is from HSE06 made self-consistent with it.", "In our tests on 16 gaps under 4 eV, HSE06 with the coupling was 0.2 eV narrower than measured on average, and it can be 1 eV narrower in an ionic crystal.", "Coordinates of k are in the reciprocal axes of the conventional cell."], "values": {"band_gap_eV": 2.38, "gap_type": "indirect", "valence_top_at": "zone-boundary point k = (0.5, 0, 0)", "conduction_bottom_at": "Γ", "least_direct_gap_eV": 2.43, "least_direct_gap_at": "zone-boundary point k = (0.5, 0, 0)", "band_gap_with_spin_orbit_eV": 2.26, "least_direct_gap_with_spin_orbit_eV": 2.3}, "structure": {"cell": {"a": 6.892, "b": 7.475, "c": 7.525, "alpha": 63.88, "beta": 87.36, "gamma": 65.18}, "sites": [["Na", "1a", 0, 0, 0], ["Na", "1a", 0.5022, 0.9261, 0.5502], ["Li", "1a", 0.1757, 0.5695, 0.6047], ["I", "1a", 0.7027, 0.5561, 0.114], ["Br", "1a", 0.1454, 0.9476, 0.3733], ["Br", "1a", 0.2726, 0.1661, 0.7657], ["Br", "1a", 0.5019, 0.3724, 0.3929], ["Br", "1a", 0.5981, 0.4219, 0.8679], ["Br", "1a", 0.809, 0.73, 0.319], ["Br", "1a", 0.9158, 0.7557, 0.8158]], "relaxed_in": "r²SCAN+rVV10", "starting_structure": "a calculated one from the Alexandria database"}, "ground_state": {"method": "r²SCAN+rVV10", "program": "dft", "energy_above_hull_meV_per_atom": 80, "band_gap_eV": 1.71, "band_gap_with_spin_orbit_eV": 1.63, "magnetic_order": "none"}, "run_times": {"this_property": ["HSE06 single point with band energies, 2 runs (10 atoms): 11 s (16 k-points, bands at 1 k-point) and 13 s (36 k-points, bands at 6 k-points) on 16 vCPUs.", "HSE06+SOC single point with band energies (10 atoms, 16 k-points, bands at 1 k-point): 3.6 min on 16 vCPUs (Intel Xeon).", "Together these used 65 vCPU-minutes."]}}